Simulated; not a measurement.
{"formula": "Sr6Au5As", "space_group": "Immm", "property": "band gap", "method": {"name": "HSE06, without phonons or spin–orbit coupling, but for the values that name the coupling", "program": "dft", "known_error": "In our tests HSE06 closed several narrow gaps, of up to 0.3 eV, and an optical one of 0.75 eV. A zero can also be false where the real crystal has a lower symmetry."}, "values": {"band_gap_eV": 0.0, "band_gap_with_spin_orbit_eV": 0.0}, "structure": {"cell": {"a": 5.35, "b": 7.63, "c": 16.296}, "sites": [["Sr", "4g", 0, 0.2571, 0], ["Sr", "8l", 0, 0.2464, 0.3366], ["Au", "2b", 0, 0.5, 0.5], ["Au", "4i", 0, 0, 0.1657], ["Au", "4j", 0.5, 0, 0.3225], ["As", "2c", 0.5, 0.5, 0]], "relaxed_in": "r²SCAN", "starting_structure": "a guess, made by putting other elements into a known structure and scaling its cell"}, "ground_state": {"method": "r²SCAN", "program": "dft", "energy_above_hull_meV_per_atom": 63, "band_gap_eV": 0.0, "band_gap_with_spin_orbit_eV": 0.0, "magnetic_order": "none"}, "notes_on_the_results": {"notes": ["When HSE06 is made self-consistent with spin–orbit coupling, there is still no gap."]}, "run_times": {"this_property": ["HSE06 single point with band energies (12 atoms, 48 k-points, bands at 10 k-points): 49 s on 16 vCPUs (AMD EPYC).", "r²SCAN+SOC single point with band energies (12 atoms, 72 k-points, with a search for the band edges over many further k-points): 39 s on 16 vCPUs (AMD EPYC).", "HSE06+SOC single point with band energies (12 atoms, 48 k-points, bands at 4 k-points): 4.0 min on 32 vCPUs (Intel Xeon).", "Together these used 2.5 vCPU-hours."]}}